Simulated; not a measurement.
{"film": "amorphous In–Zn oxide (In:Zn = 1:3)", "defect": "two added H, from a split H₂", "method": "Plane-wave PAW DFT in VASP 6.6.1, with the potentials In_d, Ga_d_GW, Zn, O and H, at 450 eV, in a periodic amorphous cell of about 72 metal atoms, made self-consistent at the one k-point (¼, ¼, ¼). Each run begins with a rough one in PBEsol, which in a charged cell gives a BRMIX warning, as it starts from neutral atoms. Every run is a single point at a structure that r²SCAN relaxed in our DFT code, in a cell that a learned potential had quenched. A defect's structure is a minimum from a search about one site. It needn't be the lowest there, nor its charge the stable one. The cell has one defect for about 100 O, and a uniform background cancels any charge. Its O are matched to the perfect film's by the least movement, which also names any vacant site, and a distance from the defect is from the nearest of that site and its H. r²SCAN and LAK are meta-GGAs, and HSE06 is a screened hybrid. A quadrupole coupling, as NMR sees it, is C_Q = eQV_zz/h, where V_zz is the largest principal value in size of the electric field gradient at the nucleus, with the atoms at rest and no spin. η is that tensor's asymmetry, from 0 to 1, and near 1 the sign of C_Q means little. Q is 2.85783 for ²H, −25.58 for ¹⁷O, 772 for ¹¹⁵In, 107 for ⁷¹Ga and 122 for ⁶⁷Zn, in mb (Pyykkö, Mol. Phys. 116, 1328, 2018), the last good to 8%. The cores are frozen, so their polarisation is left out. The atoms described are any H, any hydroxyl's O, the nearest metal to any H on metal and, where electrons are trapped, the nearby metal or pair of metals whose spheres gain most s electrons in r²SCAN. Beside an H, those must also match the metals that hold the electrons in our DFT code. If that leaves no O or no metal, the most changed one is added, which is that within 4 Å whose 1s level the defect moves most, up or down. In, Ga and Zn count as bonded to O within 2.65, 2.35 and 2.5 Å, and to H within 2.45, 2.2 and 2.25, and H to O within 1.3.", "film's_making": "The film is modelled by 7 cubic, periodic and stoichiometric cells of 153 atoms, with no surface and no hydrogen of their own. A learned potential cooled each from a melt, at 30 K/ps from 1,900 to 700 K, at no pressure. Most compositions were cooled more slowly, but those like this one then tend to crystallise. 3 more of this film's cells were dropped for beginning to crystallise. r²SCAN relaxed the cells to zero pressure, though a cube keeps a shear stress of about 1 GPa, and aged them: it put a vacancy (neutral, and +2) or a proton at each O, or a hydride beside each metal atom, relaxed, undid that and relaxed again, and kept any form that was over 0.04 eV lower with no O–O or metal–metal bond. A wider search can still find lower ones. A sputtered or ALD film isn't made so, and its structure may differ.", "known_errors": "Against PySCF's r²SCAN with all electrons in 11 small molecules, the gradients at In, Ga and Zn were on average 10 to 12% too small with the usual potentials, and 2 to 4% with semicore ones, which free the next s and p shells. With either they were about 4% too small at O, and 3% too large at H. In four cells of amorphous InGaZnO₄, semicore potentials raised In's by 10%, Ga's by 9% and Zn's by 4%. No value here is corrected for that. In five defects' cells with the usual potentials, a cutoff of 600 eV or four k-points moved an element's in r²SCAN by under 1% on average. No larger cell was tried, and no second code has repeated a film.", "lab_check": "Against seven measured couplings of Zn, Ga and O in crystalline oxides and hydroxides, r²SCAN's median miss was 20%, which misses our bar of 15%, LAK's 20% and HSE06's 18%. r²SCAN's were 20 to 26% too small at three Ga, 43% at the one Zn, and up to 17% too large at three O. With semicore potentials, which we tried afterwards, its median miss was 18%. We found none at In or H, or in a film.", "series": "Quadrupole couplings: split H₂ molecules in amorphous In–Zn oxide (In:Zn = 1:3)", "cell": {"name": "cell 1, site 149", "atoms_with_no_defect": "In18 Zn54 O81", "side_Å": 12.35, "film's_density_g/cm³": 6.03}, "charge": "0", "hydrogen_is": "one H on metal and a hydroxyl", "atoms_within_4_Å_of_the_defect_or_described_below,_by_their_numbers_in_this_cell,_xyz_in_Å": "H 153: 0.00 0.00 0.00; H 154: -1.83 -1.57 -2.67; O 88: -0.39 -0.36 -0.82; Zn 32: -1.17 -2.93 -2.06; Zn 41: -2.52 -0.45 -3.78; O 93: 0.61 0.16 1.85; Zn 42: -1.91 0.91 -1.24; Zn 57: 2.33 0.23 0.85; O 149: -4.36 -1.81 -2.96; O 76: -0.62 -0.29 -4.56; O 121: 0.69 -2.17 -2.84; O 139: -2.61 -3.28 -0.69; In 8: 0.65 -2.21 1.50; O 80: 2.23 -1.62 0.24; In 16: 0.51 0.00 -2.83; Zn 70: 1.02 2.39 -1.24; O 132: -3.28 0.99 -2.73; O 90: 0.28 2.93 0.47; Zn 21: -1.09 -0.31 2.82; O 107: 2.63 1.41 -0.74; O 115: -0.43 1.83 -2.45; Zn 30: 0.32 -2.01 -4.86; O 113: -1.37 -2.04 1.89; O 79: -3.12 -1.18 -5.46; Zn 28: 0.77 2.11 2.21; Zn 23: -2.76 -1.73 0.49; O 73: -1.00 -4.77 -2.69; O 142: -3.37 -0.04 -0.14; Zn 43: -4.20 -2.71 -4.77; In 3: -4.46 -3.58 -1.86; In 14: -4.83 -0.19 -1.68; Zn 49: 2.15 -2.26 -1.64; O 124: -2.57 2.64 -0.43; O 145: -0.70 -3.38 -5.77; O 128: -2.68 0.78 2.68; Zn 67: -0.04 -4.61 -4.39; Zn 46: -3.42 1.66 1.03", "about_this_form": ["The film doesn't go back once this defect is undone, so its changes include a lasting rearrangement."], "nuclei": [{"nucleus": "²H of atom 153", "is": "a hydroxyl's H", "neighbours_(and_how_many_O_each_metal_has)": "nearest O at 0.977 and 1.96 Å; its O has Zn at 2.03 Å (5 O), In at 2.23 Å (5 O)", "C_Q_MHz": {"r²SCAN": 0.261, "LAK": 0.26, "HSE06": 0.262}, "η": {"r²SCAN": 0.01, "LAK": 0.01, "HSE06": 0.01}}, {"nucleus": "²H of atom 154", "is": "an H on metal", "neighbours_(and_how_many_O_each_metal_has)": "Zn at 1.63 Å (3 O), Zn at 1.73 Å (4 O); nearest O at 2.56 and 2.58 Å", "C_Q_MHz": {"r²SCAN": 0.085, "LAK": 0.087, "HSE06": 0.089}, "η": {"r²SCAN": 0.03, "LAK": 0.03, "HSE06": 0.03}}, {"nucleus": "¹⁷O of atom 88", "is": "a hydroxyl's O", "neighbours_(and_how_many_O_each_metal_has)": "Zn at 2.03 Å (5 O), In at 2.23 Å (5 O); H at 0.977 Å", "from_the_defect_Å": 0.98, "in_the_perfect_film": "Zn at 1.98 Å (4 O), Zn at 2.00 Å (5 O), In at 2.08 Å (4 O)", "moved_from_there_Å": 0.34, "in_the_perfect_film_in_r²SCAN": {"C_Q_MHz": 2.37, "η": 0.86}, "C_Q_MHz": {"r²SCAN": -5.78, "LAK": -6.03, "HSE06": -5.89}, "η": {"r²SCAN": 0.32, "LAK": 0.28, "HSE06": 0.33}}, {"nucleus": "⁶⁷Zn of atom 32", "is": "the nearest metal to an H on metal", "neighbours": "O at 1.95, 2.02 and 2.15 Å; H at 1.63 Å; nearest metal Zn at 3.09 Å", "from_the_defect_Å": 1.63, "in_the_perfect_film": "O at 1.98, 2.02, 2.05 and 2.15 Å; nearest metal Zn at 3.07 Å", "moved_from_there_Å": 0.94, "in_the_perfect_film_in_r²SCAN": {"C_Q_MHz": 16.9, "η": 0.23}, "C_Q_MHz": {"r²SCAN": 34.0, "LAK": 34.9, "HSE06": 34.5}, "η": {"r²SCAN": 0.36, "LAK": 0.38, "HSE06": 0.39}}], "other_atoms_within_4_Å": {"columns": "the atom (and its neighbours), its distance from the defect in Å, C_Q in MHz in the perfect film in r²SCAN, the same here in r²SCAN, LAK and HSE06, and η here in r²SCAN", "rows": ["Zn 41 (4 O and 1 H, was 4 O) 1.73 -34.8 -20.2 -20.2 -20.8 0.87", "O 93 (InZn3) 1.96 4.00 4.67 4.36 4.85 0.61", "Zn 42 (5 O) 2.45 16.8 13.2 13.5 13.0 0.47", "Zn 57 (4 O) 2.49 -10.4 -14.9 -15.2 -15.5 0.54", "O 149 (In2Zn2) 2.56 4.26 5.64 5.37 5.89 0.50", "O 76 (InZn3) 2.59 -2.86 2.32 2.22 2.47 0.85", "O 121 (InZn3, was Zn4) 2.59 -2.26 2.95 2.80 3.06 0.62", "O 139 (InZn3) 2.73 1.91 -1.07 -1.01 -1.10 0.70", "In 8 (5 O, was 6 O) 2.75 265 231 229 243 0.36", "O 80 (InZn3) 2.76 -2.17 3.51 3.25 3.67 0.38", "In 16 (5 O, was 4 O) 2.82 138 -142 -141 -151 0.24", "Zn 70 (4 O) 2.87 18.0 23.1 23.5 23.3 0.31", "O 132 (InZn3) 2.95 2.88 2.82 2.65 2.92 0.11", "O 90 (Zn4) 2.98 -2.33 -2.11 -2.09 -2.16 0.78", "Zn 21 (4 O) 3.04 -11.6 11.4 11.6 11.6 0.51", "O 107 (Zn4) 3.07 -2.33 -1.48 -1.40 -1.51 0.48", "O 115 (InZn3) 3.09 -1.33 -2.13 -2.05 -2.28 0.41", "Zn 30 (4 O) 3.10 12.3 16.0 16.2 16.4 0.24", "O 113 (InZn3) 3.10 -2.39 -2.51 -2.35 -2.67 0.46", "O 79 (Zn4) 3.10 1.88 1.76 1.76 1.78 0.22", "Zn 28 (4 O) 3.15 -15.0 -12.4 -12.6 -12.8 0.53", "Zn 23 (4 O) 3.29 21.6 21.0 21.5 21.4 0.65", "O 73 (InZn3) 3.31 3.29 2.80 2.70 2.88 0.57", "O 142 (InZn3) 3.33 2.78 2.97 2.84 3.05 0.19", "Zn 43 (4 O) 3.37 21.9 17.8 18.3 18.3 0.74", "In 3 (5 O) 3.41 232 226 223 239 0.77", "In 14 (5 O) 3.45 205 146 144 156 0.89", "Zn 49 (4 O) 3.53 17.0 -18.8 -19.1 -19.8 0.42", "O 124 (Zn4) 3.71 2.10 2.31 2.09 2.45 0.76", "O 145 (InZn3) 3.77 5.18 5.40 5.05 5.62 0.74", "O 128 (InZn3) 3.87 -1.82 -1.32 -1.22 -1.45 0.86", "Zn 67 (4 O) 3.93 -15.4 -15.6 -16.0 -16.6 0.88", "Zn 46 (4 O) 3.94 -20.3 -19.0 -19.4 -19.8 0.71"]}, "run_times": ["r²SCAN ground state, with core levels and field gradients, in VASP, 2 runs (153 to 155 atoms): 385 to 464 s each on 16 vCPUs (AMD EPYC, Intel Xeon).", "LAK ground state, with core levels and field gradients, in VASP (155 atoms): 501 s on 16 vCPUs (AMD EPYC).", "HSE06 ground state, with core levels and field gradients, in VASP (155 atoms): 2,466 s on 16 vCPUs (AMD EPYC)."]}